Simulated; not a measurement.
{"formula": "K3GeO3(NH2)", "space_group": "P-1", "property": "infrared spectrum", "method": {"name": "r²SCAN, from the harmonic vibrations at Γ and the Born charges", "program": "dft", "known_error": "In our tests of r²SCAN on 200 measured infrared and Raman lines of 41 crystals, half of the frequencies were within 1.6% and nine in ten within 7%, soft ones worst, but no intensity was compared with a measurement."}, "notes": ["By symmetry, the optical modes are 30Ag, seen in Raman spectra alone; and 27Au, seen in infrared spectra alone.", "Only a few kinds of bond are examined in naming a mode's motion, so it may also stretch others.", "The lines are at their harmonic, transverse frequencies. Stability away from Γ wasn't calculated. Intensities are areas, averaged over directions and for a mole of the formula as it's written. A relative one has the largest as 100, and is null where symmetry forbids the line. Only the main shares of the kinetic energy are given.", "Harmonic stretches of bonds to H lie several per cent above the real ones.", "The remaining notes are on the crystal's structure and ground state.", "The gap in r²SCAN is typically 20 to 30% too narrow, by our tests."], "caution": "Some of these results are doubtful; see the notes after them.", "structure": {"cell": {"a": 6.36, "b": 6.663, "c": 7.18, "alpha": 96.88, "beta": 102.04, "gamma": 91.74}, "sites": [["K", "2i", 0.1522, 0.1969, 0.4831], ["K", "2i", 0.2176, 0.5216, 0.8702], ["K", "2i", 0.2638, 0.0889, 0.0285], ["Ge", "2i", 0.2904, 0.7039, 0.3076], ["O", "2i", 0.0676, 0.8477, 0.2386], ["O", "2i", 0.2237, 0.4442, 0.2418], ["O", "2i", 0.4951, 0.2192, 0.7925], ["N", "2i", 0.356, 0.7486, 0.5821], ["H", "2i", 0.4019, 0.8976, 0.6318], ["H", "2i", 0.4866, 0.6686, 0.6344]], "relaxed_in": "r²SCAN", "starting_structure": "a calculated one from the Materials Project"}, "values": {"infrared_active_lines": 27, "strongest_line_cm-1": 724, "its_intensity_km_per_mol": 476, "total_intensity_km_per_mol": 3501, "highest_polar_longitudinal_frequency_cm-1": 3365, "lines": [{"frequency_cm-1": 77, "symmetry": "Ag", "relative_intensity": null, "raman_active": true, "kinetic_energy": "K 72%, O 19%"}, {"frequency_cm-1": 80, "symmetry": "Ag", "relative_intensity": null, "raman_active": true, "kinetic_energy": "K 59%, Ge 21%, O 18%"}, {"frequency_cm-1": 91, "symmetry": "Au", "relative_intensity": 1, "raman_active": false, "kinetic_energy": "K 89%"}, {"frequency_cm-1": 91, "symmetry": "Ag", "relative_intensity": null, "raman_active": true, "kinetic_energy": "K 48%, O 28%, Ge 22%"}, {"frequency_cm-1": 101, "symmetry": "Au", "relative_intensity": 1, "raman_active": false, "kinetic_energy": "K 94%"}, {"frequency_cm-1": 105, "symmetry": "Ag", "relative_intensity": null, "raman_active": true, "kinetic_energy": "K 69%, O 17%"}, {"frequency_cm-1": 108, "symmetry": "Au", "relative_intensity": 6, "raman_active": false, "kinetic_energy": "K 81%"}, {"frequency_cm-1": 113, "symmetry": "Au", "relative_intensity": 7, "raman_active": false, "kinetic_energy": "K 75%"}, {"frequency_cm-1": 114, "symmetry": "Ag", "relative_intensity": null, "raman_active": true, "kinetic_energy": "K 47%, Ge 35%"}, {"frequency_cm-1": 115, "symmetry": "Ag", "relative_intensity": null, "raman_active": true, "kinetic_energy": "K 73%, O 17%"}, {"frequency_cm-1": 127, "symmetry": "Ag", "relative_intensity": null, "raman_active": true, "kinetic_energy": "K 66%, Ge 15%"}, {"frequency_cm-1": 127, "symmetry": "Au", "relative_intensity": 12, "raman_active": false, "kinetic_energy": "K 63%, O 24%"}, {"frequency_cm-1": 133, "symmetry": "Ag", "relative_intensity": null, "raman_active": true, "kinetic_energy": "K 50%, N 19%, Ge 18%"}, {"frequency_cm-1": 140, "symmetry": "Au", "relative_intensity": 20, "raman_active": false, "kinetic_energy": "K 60%, O 21%"}, {"frequency_cm-1": 141, "symmetry": "Ag", "relative_intensity": null, "raman_active": true, "kinetic_energy": "K 51%, O 31%"}, {"frequency_cm-1": 150, "symmetry": "Ag", "relative_intensity": null, "raman_active": true, "kinetic_energy": "K 42%, O 28%, Ge 19%"}, {"frequency_cm-1": 159, "symmetry": "Au", "relative_intensity": 9, "raman_active": false, "kinetic_energy": "K 47%, O 38%"}, {"frequency_cm-1": 164, "symmetry": "Au", "relative_intensity": 20, "raman_active": false, "kinetic_energy": "K 75%"}, {"frequency_cm-1": 167, "symmetry": "Au", "relative_intensity": 6, "raman_active": false, "kinetic_energy": "O 60%, N 22%", "motion": "turns GeO₃NH₂ groups"}, {"frequency_cm-1": 168, "symmetry": "Ag", "relative_intensity": null, "raman_active": true, "kinetic_energy": "K 80%"}, {"frequency_cm-1": 176, "symmetry": "Ag", "relative_intensity": null, "raman_active": true, "kinetic_energy": "K 79%"}, {"frequency_cm-1": 178, "symmetry": "Ag", "relative_intensity": null, "raman_active": true, "kinetic_energy": "K 46%, O 32%, N 19%"}, {"frequency_cm-1": 183, "symmetry": "Au", "relative_intensity": 14, "raman_active": false, "kinetic_energy": "K 58%, O 29%"}, {"frequency_cm-1": 186, "symmetry": "Ag", "relative_intensity": null, "raman_active": true, "kinetic_energy": "K 50%, O 47%"}, {"frequency_cm-1": 193, "symmetry": "Au", "relative_intensity": 13, "raman_active": false, "kinetic_energy": "K 67%, O 19%"}, {"frequency_cm-1": 194, "symmetry": "Ag", "relative_intensity": null, "raman_active": true, "kinetic_energy": "K 59%, O 26%"}, {"frequency_cm-1": 208, "symmetry": "Au", "relative_intensity": 22, "raman_active": false, "kinetic_energy": "O 50%, K 29%", "motion": "turns GeO₃NH₂ groups"}, {"frequency_cm-1": 273, "symmetry": "Ag", "relative_intensity": null, "raman_active": true, "kinetic_energy": "O 61%, N 30%", "motion": "bends GeO₃NH₂ groups"}, {"frequency_cm-1": 282, "symmetry": "Au", "relative_intensity": 2, "raman_active": false, "kinetic_energy": "O 52%, N 37%", "motion": "bends GeO₃NH₂ groups"}, {"frequency_cm-1": 296, "symmetry": "Ag", "relative_intensity": null, "raman_active": true, "kinetic_energy": "O 57%, N 32%", "motion": "bends GeO₃NH₂ groups"}, {"frequency_cm-1": 307, "symmetry": "Au", "relative_intensity": 2, "raman_active": false, "kinetic_energy": "O 64%, N 28%", "motion": "bends GeO₃NH₂ groups"}, {"frequency_cm-1": 327, "symmetry": "Au", "relative_intensity": 40, "raman_active": false, "kinetic_energy": "O 60%, Ge 25%", "motion": "bends GeO₃NH₂ groups"}, {"frequency_cm-1": 338, "symmetry": "Au", "relative_intensity": 49, "raman_active": false, "kinetic_energy": "O 59%, Ge 26%", "motion": "bends GeO₃NH₂ groups"}, {"frequency_cm-1": 345, "symmetry": "Ag", "relative_intensity": null, "raman_active": true, "kinetic_energy": "O 64%, Ge 19%", "motion": "bends GeO₃NH₂ groups"}, {"frequency_cm-1": 357, "symmetry": "Au", "relative_intensity": 46, "raman_active": false, "kinetic_energy": "O 75%, Ge 20%", "motion": "bends GeO₃NH₂ groups"}, {"frequency_cm-1": 357, "symmetry": "Ag", "relative_intensity": null, "raman_active": true, "kinetic_energy": "O 69%, Ge 18%", "motion": "bends GeO₃NH₂ groups"}, {"frequency_cm-1": 380, "symmetry": "Ag", "relative_intensity": null, "raman_active": true, "kinetic_energy": "O 82%", "motion": "bends GeO₃NH₂ groups"}, {"frequency_cm-1": 557, "symmetry": "Ag", "relative_intensity": null, "raman_active": true, "kinetic_energy": "N 76%, Ge 17%", "motion": "stretches Ge–N"}, {"frequency_cm-1": 559, "symmetry": "Au", "relative_intensity": 31, "raman_active": false, "kinetic_energy": "N 73%, Ge 16%", "motion": "stretches Ge–N"}, {"frequency_cm-1": 605, "symmetry": "Au", "relative_intensity": 12, "raman_active": false, "kinetic_energy": "H 92%", "motion": "bends GeO₃NH₂ groups"}, {"frequency_cm-1": 611, "symmetry": "Ag", "relative_intensity": null, "raman_active": true, "kinetic_energy": "H 95%", "motion": "bends GeO₃NH₂ groups"}, {"frequency_cm-1": 706, "symmetry": "Ag", "relative_intensity": null, "raman_active": true, "kinetic_energy": "O 79%, Ge 20%", "motion": "stretches Ge–O antisymmetrically"}, {"frequency_cm-1": 707, "symmetry": "Au", "relative_intensity": 98, "raman_active": false, "kinetic_energy": "O 80%, Ge 20%", "motion": "stretches Ge–O antisymmetrically"}, {"frequency_cm-1": 717, "symmetry": "Ag", "relative_intensity": null, "raman_active": true, "kinetic_energy": "O 79%, Ge 20%", "motion": "stretches Ge–O antisymmetrically"}, {"frequency_cm-1": 724, "symmetry": "Au", "relative_intensity": 100, "raman_active": false, "kinetic_energy": "O 81%, Ge 19%", "motion": "stretches Ge–O antisymmetrically"}, {"frequency_cm-1": 739, "symmetry": "Au", "relative_intensity": 26, "raman_active": false, "kinetic_energy": "O 94%", "motion": "stretches Ge–O symmetrically"}, {"frequency_cm-1": 741, "symmetry": "Ag", "relative_intensity": null, "raman_active": true, "kinetic_energy": "O 93%", "motion": "stretches Ge–O symmetrically"}, {"frequency_cm-1": 879, "symmetry": "Au", "relative_intensity": 31, "raman_active": false, "kinetic_energy": "H 90%", "motion": "bends GeO₃NH₂ groups"}, {"frequency_cm-1": 896, "symmetry": "Ag", "relative_intensity": null, "raman_active": true, "kinetic_energy": "H 90%", "motion": "bends GeO₃NH₂ groups"}, {"frequency_cm-1": 1018, "symmetry": "Au", "relative_intensity": 4, "raman_active": false, "kinetic_energy": "H 95%", "motion": "bends GeO₃NH₂ groups"}, {"frequency_cm-1": 1024, "symmetry": "Ag", "relative_intensity": null, "raman_active": true, "kinetic_energy": "H 95%", "motion": "bends GeO₃NH₂ groups"}, {"frequency_cm-1": 1634, "symmetry": "Au", "relative_intensity": 8, "raman_active": false, "kinetic_energy": "H 93%", "motion": "bends GeO₃NH₂ groups"}, {"frequency_cm-1": 1640, "symmetry": "Ag", "relative_intensity": null, "raman_active": true, "kinetic_energy": "H 93%", "motion": "bends GeO₃NH₂ groups"}, {"frequency_cm-1": 3237, "symmetry": "Ag", "relative_intensity": null, "raman_active": true, "kinetic_energy": "H 95%", "motion": "stretches N–H"}, {"frequency_cm-1": 3244, "symmetry": "Au", "relative_intensity": 93, "raman_active": false, "kinetic_energy": "H 95%", "motion": "stretches N–H"}, {"frequency_cm-1": 3357, "symmetry": "Ag", "relative_intensity": null, "raman_active": true, "kinetic_energy": "H 92%", "motion": "stretches N–H antisymmetrically"}, {"frequency_cm-1": 3359, "symmetry": "Au", "relative_intensity": 63, "raman_active": false, "kinetic_energy": "H 92%", "motion": "stretches N–H antisymmetrically"}]}, "ground_state": {"method": "r²SCAN", "program": "dft", "energy_above_hull_meV_per_atom": 0, "magnetic_order": "none"}, "notes_on_the_results": {"notes": ["The second strongest line, at 707 cm⁻¹, is 98% as strong as the strongest, so a small error could make them change places.", "The Born charges, as means over directions and each element's atoms, are 1.15 for K, 2.59 for Ge, −1.77 for O, −1.33 for N and 0.29 for H. A line's dipole needn't follow from the mean Born charges, since their principal values run from −2.28 to −1.38 for O, from −1.72 to −1.02 for N and from 0.09 to 0.69 for H."]}, "run_times": {"this_property": ["r²SCAN DFPT Γ-point phonons, permittivity and Born charges with their ground state (20 atoms, 36 k-points, further k-points of its own for the field's response): 42 s on 16 vCPUs (AMD EPYC)."]}}